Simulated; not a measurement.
{"step": "SiBr2CH3* → CH3* + SiBr2*", "face": "hexagonal MoSi₂(10-11)", "about": "Part of a network of reactions for the thermal atomic layer deposition of MoSi2 on itself. The slab was cut from the crystal at rev-vdW-DF2's lattice (a = 4.612, c = 6.600 Å), and is 6.8 Å thick, with its lowest 45% of atoms held and Si outermost. In rev-vdW-DF2 it had the lowest surface energy, by only 0.7%, of 24 endings of 6 low-index faces that aren't polar, each in its smallest cell, at chemical potentials midway between those of the film's equilibria with its two neighbouring solids. In rev-vdW-DF2's tests of this slab with Cl, CO and an adatom, a finer k-mesh than the energies' moved an energy of adsorption by up to 0.02 eV (1.5%), a wider cell (where the site was the same) by 0.02 eV (1.3%), and more held layers by 0.03 eV (2.0%), where the percentages are of those energies' mean size. The solid MoSi2 of a cycle's reactions is the usual form, against which this one's static energy is +0.028 eV an atom in rev-vdW-DF2. The film is taken to be this form of the crystal, though it may grow in another, or be amorphous.", "method": "Plane-wave PAW DFT in our DFT code. rev-vdW-DF2 made the structures and vibrations, from starts that learned potentials proposed, and r²SCAN+rVV10, optB88-vdW and RPBE are single points on those structures. optB88-vdW is close kin to rev-vdW-DF2, so their agreement shows little, and RPBE has no dispersion, so it binds large fragments too weakly. A star marks what is adsorbed. Each fragment is alone in its cell on a clean face, where a film that grows is crowded and rough. Energies are electronic, with no zero-point energy unless they say so. The slab is Mo18Si42, with its lowest 27 atoms held, in a cell of 1.07 nm² by 22.5 Å, with a dipole correction. Its k-mesh is 2×2 shifted for structures and 3×3 for energies, which are extrapolated from a Gaussian smearing of 0.2 eV. Each energy had a search for lower electronic states. rev-vdW-DF2's also tested for a magnet, and the other methods have spin only where it found one. Wavenumbers are with the slab held still, so by the reduced mass the stretch of a bond to one of its atoms is too low, by up to about half where that atom is much the lighter. Reactants and products are each at their lowest found, and apart, from runs that aren't among those timed here. Atoms count as bonded within 1.22 times the sum of their covalent radii plus 0.1 Å, and hollows of different stacking aren't told apart.", "search": "The learned potential PET-MAD began 18 scans and 40 guesses with the bonds half made, and refined the lowest, which it also tried at 24 other places. Another learned potential climbed from 32 copies of the lowest tops. DFT tried 1 of the lowest paths, and a lower one may exist. Moves between sites and conformers are taken to be faster than the step. One calculator jumped between all these structures, which is the likely cause of any warning on its trajectory's energy.", "known_errors": ["Against 15 barriers of small molecules on Ru, Rh, Ir and NiAl, derived from measurements (three are those of functionals that match molecular beams, one of them RPBE), the mean absolute error was 0.41 eV (46% of the mean size) in rev-vdW-DF2, 0.50 (55%) in r²SCAN+rVV10, 0.35 (39%) in optB88-vdW and 0.16 (18%) in RPBE. On average rev-vdW-DF2 put the 7 from the gas 0.56 eV (77%) too low, the 5 splittings on the surface 0.29 eV (31%) too low and the 3 recombinations 0.28 eV (22%) too high. In rev-vdW-DF2, 29 differences between them of over 0.2 eV (0.87 on average) were 58% off, and 86% had the right sign. So rev-vdW-DF2 missed our pass mark (0.2 eV and 25%, with differences under 50% off and 85% right in sign). RPBE met it. Trends between faces are barely tested. No measured case had a halogen, a precursor or a large ligand, or was on Mo or a silicide.", "A random 162 steps were searched again on PET-MAD alone, about three times as hard and from another seed. In rev-vdW-DF2 its top was over 0.1 eV lower (about 14% of a typical barrier) in 24, and that much higher in 11. Only 10 of the lower ones were converged saddles that lead to the products, and those were at most 0.5 eV lower.", "As a test of the program alone, VASP made r²SCAN+rVV10 single points on the same structures for 1099 steps of smaller fragments without spin. Its barriers differed from our DFT code's by a mean 0.004 eV (0.6% of their mean size), and by at most 0.03."], "outcome": "On the lowest proposed path DFT couldn't converge this step's saddle, so the barrier is only an estimate, which may be too high or too low. The top is no stationary point: DFT relaxed it with its reacting coordinates held where PET-MAD's path was highest, and with springs on any other bond within the adsorbate that was about to part. ", "reaction_energy_eV": {"rev-vdW-DF2": -0.46, "r²SCAN+rVV10": -0.49, "optB88-vdW": -0.4, "RPBE": -0.22, "range": "0.27 eV, 69% of their mean size (0.09 eV without RPBE)", "signs": "agree"}, "in_rev-vdW-DF2": {"apart": {"SiBr2CH3*": "Si to 1 Si", "SiBr2*": "Si to 1 Mo and 1 Si", "CH3*": "C to 1 Si"}, "at_the_top": {"bonds_to_the_slab_Å": {"C1–Si(s)": [2.21], "Si5–Mo(s)": [2.48], "Si5–Si(s)": [2.58]}, "own_bonds_Å": {"C1–H2": 1.11, "C1–H3": 1.1, "C1–H4": 1.11, "C1–Si5": 2.12, "Si5–Br6": 2.29, "Si5–Br7": 2.32}, "bader_charge_e": -0.45, "bader_charges_e": {"C1": -0.8, "H2": 0.07, "H3": 0.05, "H4": 0.08, "Si5": 1.4, "Br6": -0.63, "Br7": -0.62}, "work_function_eV": {"clean": 5.07, "with_it": 5.08}, "d_band_centre_of_the_bonded_atoms_when_clean_eV": -0.1, "largest_move_of_a_slab_atom_Å": 0.13, "wavenumbers_cm-1": "209i 34 41 54 88 91 146 201 238 252 337 381 412 601 718 1213 1334 1367 2886 2916 3018", "structure_Å": "C1 0.00 0.00 1.64; H2 0.90 -0.65 1.64; H3 0.29 1.06 1.61; H4 -0.40 -0.21 2.65; Si5 -2.06 -0.25 1.21; Br6 -2.84 1.03 2.94; Br7 -2.19 -2.34 2.23; Si(s) -0.15 -0.44 -0.51; Mo(s) -2.62 0.25 -1.15"}}, "run_times": ["a search for a fragment's poses with the learned potential PET-MAD (67 atoms): 391 s on 16 vCPUs (AMD EPYC).", "a search for a step's saddles with the learned potential PET-MAD (67 atoms): 1,141 s on 16 vCPUs (Intel Xeon).", "rev-vdW-DF2 search for a saddle and its ends in our DFT code, with the learned potential PET-MAD choosing the steps (67 atoms): 1,530 s on 16 vCPUs (Intel Xeon).", "rev-vdW-DF2 relaxation of a slab in our DFT code (60 atoms): 35 s on 16 vCPUs (Intel Xeon).", "rev-vdW-DF2 single point on a slab in our DFT code, with a search for lower electronic states, 3 runs (60 to 67 atoms): 17 to 265 s each on 16 vCPUs (AMD EPYC, Intel Xeon).", "r²SCAN+rVV10 single point on a slab in our DFT code, with a search for lower electronic states, 2 runs (60 to 67 atoms): 61 to 158 s each on 16 vCPUs (AMD EPYC, Intel Xeon).", "optB88-vdW single point on a slab in our DFT code, with a search for lower electronic states, 2 runs (60 to 67 atoms): 39 to 101 s each on 16 vCPUs (AMD EPYC, Intel Xeon).", "RPBE single point on a slab in our DFT code, with a search for lower electronic states, 2 runs (60 to 67 atoms): 27 to 34 s each on 16 vCPUs (AMD EPYC, Intel Xeon).", "searches for saddles and their ends with a learned potential, and not DFT (67 atoms): 22 s on one shared H100.", "rev-vdW-DF2 force constants of an adsorbate by finite differences in our DFT code, 2 runs (67 atoms): 287 to 740 s each on 16 vCPUs (Intel Xeon)."]}